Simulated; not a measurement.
{"formula": "Au3NbTe2Se2", "space_group": "Cmm2", "property": "second-order optical susceptibility", "method": {"name": "r²SCAN perturbation theory to third order, for the electrons at low frequency with the ions held, on the structure from r²SCAN+rVV10", "program": "The DFT code, with our own scripts for the figures over directions", "known_error": "In our tests on CdTe, ZnGeP₂, GaAs and ZnO, whose gaps in r²SCAN are under 1.5 eV, the largest entries were 1.2, 1.2, 1.35 and 3.2 times those measured with infrared light (ZnO's by Zu et al., arXiv:2304.14532), and a smaller entry was far rougher."}, "notes": ["The response has local fields but no excitons, and keeps r²SCAN's own gap, which is about 1.1 eV on its k-mesh, though a mesh can miss the band edges.", "d is half of χ⁽²⁾, in Voigt's notation with x, y and z along a, b and c. Symmetry, and Kleinman's at low frequency, gives the entries that aren't listed, and all change sign in the inverted crystal.", "A powder's d is Kurtz and Perry's root mean square over orientations, which ignores phase matching. The largest d is a size, without its sign.", "The values leave out spin–orbit coupling.", "The remaining notes are on the crystal's structure and ground state.", "Without spin–orbit coupling, a narrow gap in r²SCAN+rVV10 of a compound of Sb, Te, Hg or Tl can be too wide as well as too narrow."], "structure": {"cell": {"a": 8.468, "b": 8.817, "c": 6.085}, "sites": [["Au", "2a", 0, 0, 0], ["Au", "4c", 0.25, 0.25, 0.4862], ["Nb", "2a", 0, 0, 0.495], ["Te", "4d", 0.2668, 0, 0.2345], ["Se", "4e", 0, 0.2304, 0.7309]], "relaxed_in": "r²SCAN+rVV10", "starting_structure": "a calculated one from the Open Quantum Materials Database"}, "values": {"powder_d_pm_per_V": 23.6, "largest_d_with_pump_and_harmonic_polarised_alike_pm_per_V": 36.7, "light_polarised_for_that_d": "at θ = 59° from z and φ = 90° from x", "d_pm_per_V": {"d32": -35.8, "d33": 28.8, "d31": 0.15}, "refractive_indices_for_light_polarised": {"along a": 3.057, "along b": 3.037, "along c": 2.968}, "miller_ratio_pm_per_V": 0.044}, "ground_state": {"method": "r²SCAN+rVV10", "program": "dft", "energy_above_hull_meV_per_atom": 129, "magnetic_order": "none"}, "notes_on_the_results": {"notes": ["Miller's ratio is the powder's d over the cube of the mean linear susceptibility. The run bounds its own numerical error at 0.07 pm/V in an entry of d."]}, "run_times": {"this_property": ["r²SCAN DFPT Raman tensors and χ⁽²⁾ with their ground state (8 atoms, 4×4×4 k-mesh, 8×8×8 k-mesh for the density and further k-points of its own for the field's response): 8.0 min on 16 vCPUs (Intel Xeon)."]}}